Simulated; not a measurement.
{"material": "amorphous In₅₀Zn₅₀ oxide", "family": "amorphous oxide semiconductors", "design": {"base": "Zn", "second": "In", "second_percent": 50, "third": null, "third_percent": 0, "fourth": null, "fourth_percent": 0}, "nominal_atomic_percent": {"In": 22.22, "O": 55.56, "Zn": 22.22}, "method": "One cell of this glass, which learned potentials quenched from the melt and DFT then relaxed. One cell's values scatter about the glass's. Springs kept the hot anions from pairing. So fast a quench leaves more disorder than a real glass has, and the composition may really crystallise or unmix. VASP then calculated the cells in r²SCAN+rVV10 at one k-point, without spin. A learned potential proposes how the ions follow a strain or a field, and directions in which it slides are pinned. That can leave one cell's modulus a fifth too high. The moduli are Voigt's averages, an upper bound. Neighbours are counted within 1.32 times the cation's usual distance to its three nearest anions, and their means are over the cations. The mean bond length averages each kind of bond's median. The formation energy is from the elements' crystals and molecules, with no correction. The electrons' responses are plain r²SCAN's. The spectrum is of independent electrons on a finer mesh, with the empty bands raised by HSE06's shift. Tauc's line is fitted where α is 30,000 to 200,000 per cm, and no gap is given where it ends well below the cells' lowest transitions. The index is at 633 nm, from ε∞ in a finite field, with that spectrum's dispersion.", "check_against_measurements": {"summary": "Against measurements on dense films and bulk glasses of oxides and oxynitrides, this method's mean error, and its root-mean-square error in a change, were: density 1% low and 5% (45 cases); Young's modulus 18% low and 21% (29 cases); index 1% high and 3% (34 cases); dielectric constant κ 3% low and 37% (76 cases); Tauc gap 13% low and 23% (31 cases, and 1 with no value). Over amorphous materials of all sorts, they were 1% high and 2% for 50 bond lengths, and 1% high and 13% for 53 coordination numbers. No formation energy or thermal conductivity was compared.", "properties": {"density": {"bar": "met", "least_change_taken_as_resolved": "12%"}, "Young's modulus": {"bar": "missed, with an error in a change of 21% (23% among films), against a bar of 11% and 64% for predicting no change", "least_change_taken_as_resolved": "26%"}, "refractive index": {"bar": "missed, with an error in a change of 4.1% among films, against a bar of 3.5% and 19% for predicting no change", "least_change_taken_as_resolved": "7%"}, "dielectric constant κ": {"bar": "missed, with an error in a change of 37% (45% among films), against a bar of 15% and 90% for predicting no change", "least_change_taken_as_resolved": "57%"}, "mean bond length": {"bar": "missed, with an error in a change of 2.7% among films, against a bar of 2% and 22% for predicting no change", "least_change_taken_as_resolved": "4%"}, "mean coordination number": {"bar": "missed, with an error in a change of 13% (15% among films), against a bar of 10% and 69% for predicting no change", "least_change_taken_as_resolved": "17%"}}}, "atoms_in_the_cell": {"In": 22, "O": 55, "Zn": 22}, "density_g_per_cm3": 6.47, "mean_coordination": 4.841, "mean_bond_length_angstrom": 2.084, "formation_energy_ev_per_atom": -1.674, "failures": ["It gave no elastic constants. They came out unstable, which this method's noise can cause."], "structure_from_the_learned_potential": {"cubic_cell_side_angstrom": 10.785, "positions_angstrom": {"In": [[0.364, 9.773, 4.191], [9.286, 4.714, 0.371], [9.154, 9.654, 7.336], [10.142, 7.758, 1.769], [6.374, 0.324, 4.698], [6.074, 5.58, 5.787], [2.21, 3.08, 8.323], [8.426, 2.493, 5.751], [10.061, 2.221, 2.91], [5.866, 8.91, 7.18], [9.465, 1.995, 8.767], [3.204, 6.15, 7.119], [0.58, 7.038, 9.692], [9.029, 5.567, 7.471], [6.447, 6.712, 9.406], [5.643, 3.678, 8.545], [7.455, 9.609, 10.114], [0.552, 10.289, 9.779], [5.289, 9.956, 1.874], [3.945, 0.502, 9.782], [2.583, 8.161, 2.005], [6.908, 7.318, 1.872]], "O": [[1.663, 4.678, 7.192], [9.789, 5.826, 9.317], [6.154, 2.034, 6.101], [6.016, 5.578, 2.674], [9.432, 0.937, 6.836], [9.687, 8.906, 5.44], [4.611, 8.153, 2.728], [4.763, 7.457, 8.171], [10.566, 2.598, 4.955], [10.075, 0.133, 2.81], [2.911, 6.022, 1.734], [7.519, 5.825, 0.288], [8.529, 8.749, 1.007], [0.061, 5.941, 0.988], [7.024, 9.519, 3.347], [2.594, 9.92, 8.866], [1.173, 3.045, 2.35], [9.383, 3.549, 7.323], [9.164, 10.695, 9.37], [6.978, 5.373, 7.813], [2.291, 10.072, 3.195], [4.806, 0.651, 3.316], [3.564, 1.599, 0.786], [0.794, 7.841, 3.298], [7.895, 1.734, 3.825], [6.289, 2.967, 1.486], [4.219, 6.323, 5.072], [7.659, 8.283, 8.429], [9.082, 4.078, 2.515], [6.917, 0.209, 0.875], [2.698, 2.018, 5.527], [5.662, 10.368, 8.924], [0.897, 8.535, 0.449], [7.531, 4.369, 4.932], [9.202, 2.699, 10.756], [0.902, 0.828, 0.463], [5.969, 8.177, 0.139], [5.026, 5.056, 10.036], [2.02, 7.597, 6.288], [1.416, 5.065, 4.225], [7.098, 2.257, 9.017], [2.575, 6.758, 9.35], [4.085, 2.195, 8.562], [6.596, 7.594, 5.586], [8.624, 7.062, 3.14], [1.422, 10.464, 5.826], [4.647, 9.83, 5.605], [4.589, 4.433, 6.901], [7.236, 10.334, 6.516], [0.793, 1.56, 8.372], [0.1, 8.743, 8.378], [4.145, 3.562, 3.682], [9.961, 5.889, 5.657], [3.621, 9.61, 0.555], [1.932, 3.999, 10.173]], "Zn": [[7.357, 1.995, 0.205], [3.156, 5.384, 10.647], [7.167, 3.539, 3.132], [9.005, 5.387, 4.013], [2.303, 0.235, 1.586], [4.613, 2.295, 2.277], [4.438, 2.887, 5.605], [0.402, 4.25, 5.806], [3.669, 8.385, 9.647], [0.865, 6.82, 5.013], [1.698, 2.562, 0.533], [2.194, 3.191, 4.05], [6.409, 0.951, 7.722], [1.199, 5.09, 2.307], [3.18, 0.169, 4.841], [4.122, 5.507, 3.266], [4.73, 8.15, 4.642], [0.591, 1.34, 6.352], [1.758, 9.192, 7.237], [8.09, 8.32, 4.606], [8.348, 10.417, 2.194], [5.939, 4.749, 0.919]]}}, "structure_relaxed_by_dft": {"cubic_cell_side_angstrom": 10.753, "positions_angstrom": {"In": [[0.38, 9.736, 4.182], [9.245, 4.702, 0.374], [9.141, 9.631, 7.314], [10.108, 7.745, 1.768], [6.367, 0.328, 4.682], [6.051, 5.555, 5.761], [2.228, 3.06, 8.249], [8.414, 2.49, 5.723], [10.024, 2.202, 2.861], [5.86, 8.883, 7.161], [9.452, 2.008, 8.745], [3.196, 6.146, 7.107], [0.574, 7.008, 9.67], [8.993, 5.582, 7.442], [6.425, 6.682, 9.38], [5.649, 3.661, 8.508], [7.439, 9.572, 10.084], [0.55, 10.257, 9.758], [5.258, 9.936, 1.876], [3.944, 0.5, 9.755], [2.574, 8.134, 1.99], [6.86, 7.294, 1.887]], "O": [[1.66, 4.678, 7.159], [9.741, 5.808, 9.296], [6.152, 2.041, 6.092], [5.999, 5.534, 2.695], [9.407, 0.947, 6.817], [9.664, 8.888, 5.418], [4.602, 8.113, 2.719], [4.756, 7.431, 8.145], [10.529, 2.589, 4.907], [10.043, 0.116, 2.81], [2.91, 5.998, 1.712], [7.476, 5.804, 0.299], [8.495, 8.718, 0.993], [0.06, 5.927, 0.979], [6.982, 9.478, 3.33], [2.587, 9.902, 8.854], [1.179, 3.017, 2.338], [9.395, 3.566, 7.289], [9.138, 10.668, 9.345], [6.954, 5.341, 7.789], [2.294, 10.043, 3.192], [4.776, 0.655, 3.33], [3.539, 1.604, 0.776], [0.803, 7.81, 3.28], [7.862, 1.721, 3.793], [6.256, 2.953, 1.472], [4.194, 6.299, 5.066], [7.654, 8.237, 8.398], [9.053, 4.061, 2.503], [6.881, 0.201, 0.873], [2.669, 2.031, 5.567], [5.661, 10.333, 8.903], [0.902, 8.512, 0.45], [7.522, 4.356, 4.929], [9.205, 2.678, 10.752], [0.864, 0.833, 0.481], [5.928, 8.147, 0.138], [5.002, 5.034, 9.991], [2.046, 7.604, 6.242], [1.41, 5.045, 4.206], [7.118, 2.263, 8.989], [2.564, 6.74, 9.3], [4.099, 2.184, 8.541], [6.577, 7.562, 5.576], [8.593, 7.034, 3.122], [1.423, 10.441, 5.811], [4.642, 9.807, 5.605], [4.562, 4.419, 6.893], [7.231, 10.301, 6.488], [0.8, 1.548, 8.359], [0.1, 8.708, 8.349], [4.124, 3.544, 3.69], [9.936, 5.9, 5.64], [3.598, 9.586, 0.56], [1.9, 3.991, 10.093]], "Zn": [[7.347, 1.982, 0.213], [3.14, 5.353, 10.6], [7.122, 3.556, 3.12], [9.002, 5.366, 3.995], [2.28, 0.257, 1.596], [4.584, 2.296, 2.271], [4.429, 2.885, 5.598], [0.372, 4.23, 5.807], [3.672, 8.355, 9.63], [0.881, 6.791, 4.998], [1.668, 2.565, 0.497], [2.166, 3.178, 4.063], [6.413, 0.947, 7.706], [1.196, 5.061, 2.285], [3.183, 0.18, 4.841], [4.086, 5.489, 3.266], [4.69, 8.127, 4.636], [0.6, 1.349, 6.325], [1.771, 9.178, 7.224], [8.072, 8.278, 4.595], [8.318, 10.384, 2.189], [5.879, 4.735, 0.92]]}}, "run_times": ["melt and quench on the learned potential PET-MAD-S 1.6 (with VASP's single points, to correct its pressure), 6 runs (99 atoms): 1,828 to 5,951 s each on 16 vCPUs (AMD EPYC, Intel Xeon).", "r²SCAN+rVV10 relaxation in VASP, 6 runs (99 atoms): 736 to 3,564 s each on 16 vCPUs (AMD EPYC, Intel Xeon).", "r²SCAN response to a field in VASP, 4 runs (99 atoms): 2,212 to 4,631 s each on 16 vCPUs (AMD EPYC, Intel Xeon).", "r²SCAN response to a field in VASP (again, by damped steps, as the Born charges had missed their sum rule) (99 atoms): 7,559 s on 16 vCPUs (AMD EPYC).", "r²SCAN+rVV10 force constants in VASP, 4 runs (99 atoms): 1,442 to 2,506 s each on 16 vCPUs (AMD EPYC, Intel Xeon).", "r²SCAN+rVV10 elastic constants in VASP, 5 runs (99 atoms): 2,364 to 4,669 s each on 16 vCPUs (AMD EPYC).", "HSE06 levels in VASP, 4 runs (99 atoms): 217 to 400 s each on 16 vCPUs (AMD EPYC, Intel Xeon).", "r²SCAN optical spectrum in VASP, 4 runs (99 atoms): 1,477 to 2,741 s each on 16 vCPUs (AMD EPYC, Intel Xeon).", "r²SCAN+rVV10 elastic constants in VASP, with no result: 3,139 s on 16 vCPUs (AMD EPYC)."]}